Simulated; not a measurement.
{"formula": "Zr12TiIn3", "space_group": "P4/mmm", "property": "relaxed structure and formation energy", "method": {"name": "r²SCAN", "program": "dft", "known_error": "On alloys and other crystals with few anions or none in our tests, it missed measured formation enthalpies by 0.05 eV per atom and volumes by 1.5% on average. Its competing phases and elements may have used any of our builds. Put on one zero, their energies agreed within 0.13 meV per atom in nine of ten, but about one magnetic run in fifty ended in another state."}, "notes": ["A learned potential took the relaxation's first steps, and DFT finished it. No distortion of lower symmetry was looked for, except any that an order of spins or orbitals brings, so the crystal may be unstable against one.", "The hull is built from a list of measured and predicted phases of these elements, in the same method. Most of those were relaxed by a learned potential and then loosely by DFT, which in a few left the potential's cell as it was.", "In our tests the cohesive energies of 22 transition metals missed by 0.4 eV per atom on average, and a compound carries its elements' errors in proportion.", "The states at the Fermi level are averaged over about 0.1 eV.", "A label such as Zr1 counts that element's sites, in the structure's order.", "The formation energy is relative to ω-Zr (lower in r²SCAN than its usual form), ω-Ti (lower in r²SCAN than its usual form) and tetragonal In.", "Our list of phases has no other structure of this formula, so none was compared."], "structure": {"cell": {"a": 4.46, "c": 17.895}, "sites": [["Zr", "1a", 0, 0, 0], ["Zr", "1b", 0, 0, 0.5], ["Zr", "2g", 0, 0, 0.2519], ["Zr", "4i", 0, 0.5, 0.1221], ["Zr", "4i", 0, 0.5, 0.3752], ["Ti", "1c", 0.5, 0.5, 0], ["In", "1d", 0.5, 0.5, 0.5], ["In", "2h", 0.5, 0.5, 0.2494]], "relaxed_in": "r²SCAN", "before_relaxation": {"source": "a calculated one from the Alexandria database", "space_group": "P4/mmm", "cell": {"a": 4.464, "c": 17.914}, "sites": [["Zr", "1a", 0, 0, 0], ["Zr", "1b", 0, 0, 0.5], ["Zr", "2g", 0, 0, 0.251], ["Zr", "4i", 0, 0.5, 0.1216], ["Zr", "4i", 0, 0.5, 0.3751], ["Ti", "1c", 0.5, 0.5, 0], ["In", "1d", 0.5, 0.5, 0.5], ["In", "2h", 0.5, 0.5, 0.2491]]}}, "values": {"formation_energy_eV_per_atom": -0.199, "energy_above_hull_meV_per_atom": 24, "cohesive_energy_eV_per_atom": 5.21, "band_gap_eV": 0.0, "states_at_fermi_level_per_eV_per_atom": 0.92, "unenhanced_sommerfeld_coefficient_mJ_per_K2_per_mol_of_atoms": 2.17, "density_g_per_cm3": 6.94, "volume_Å3_per_atom": 22.25, "magnetic_order": "none", "dimensions_of_bonding": 3, "is_polar": false, "nearest_neighbours_Å": {"Zr–Ti": 3.12, "Zr–Zr": 3.12, "Zr–In": 3.15}, "neighbours": {"Zr1": "8 Zr at 3.12 Å and 4 Ti at 3.15 Å [cuboctahedron]", "Zr2 and Zr3": "4 In at 3.15 Å and 8 Zr at 3.14 to 3.22 Å [cuboctahedron]", "Zr4": "8 Zr (2 at 3.12, 4 at 3.15 and 2 at 3.22 Å), 2 Ti at 3.12 Å and 2 In at 3.19 Å [cuboctahedron]", "Zr5": "8 Zr (2 at 3.14, 4 at 3.15 and 2 at 3.16 Å) and 4 In (2 at 3.16 and 2 at 3.17 Å) [cuboctahedron]", "Ti": "12 Zr (8 at 3.12 and 4 at 3.15 Å) [cuboctahedron]", "In1 and In2": "12 Zr at 3.15 to 3.19 Å [cuboctahedron]"}, "lowest_mixture_of_other_formulas": [{"formula": "Zr3In", "space_group": "Pm-3m", "share_of_atoms": 0.75, "formation_energy_eV_per_atom": -0.298, "structure_is_from": "the Materials Project"}, {"formula": "Zr", "share_of_atoms": 0.188}, {"formula": "Ti", "share_of_atoms": 0.062}], "energy_above_that_mixture_meV_per_atom": 24}, "notes_on_the_results": {"notes": ["The relaxed crystal is itself among the listed phases, one from Alexandria.", "No lower state came from starting with parallel or opposed spins."]}, "run_times": {"relaxation_and_ground_state": ["The learned potential PET-MAD, first guess at the structure, which DFT may not use (16 atoms): 12 s on 4 vCPUs (AMD EPYC).", "r²SCAN single point, 15 runs (16 atoms): from 14 s (100 k-points, light settings) to 56 s (98 k-points, spin-polarised, light settings) on 4 vCPUs, summing to 8.1 min.", "r²SCAN single point, 5 runs: from 17 s (32 atoms, 49 k-points, spin-polarised, light settings) to 54 s (32 atoms, 50 k-points, spin-polarised, light settings) on 16 vCPUs (AMD EPYC), summing to 2.5 min.", "r²SCAN relaxation (16 atoms, 100 k-points, 5 steps): 14 s on 16 vCPUs (AMD EPYC).", "r²SCAN single point with band energies (16 atoms, 243 k-points, bands at 77 k-points): 17 s on 16 vCPUs (AMD EPYC).", "Together these used 81 vCPU-minutes."]}}